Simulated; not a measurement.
{"formula": "IrPTe", "space_group": "P2_13", "property": "Bader charges", "method": {"name": "r²SCAN, with Bader's analysis of the density", "program": "our DFT code", "known_error": "In our tests on over 100 crystals, our DFT code's and VASP's mean charges of an element differed by 0.01 e in the median, and by about 0.3 e at most, in perchlorates, where our DFT code's match a calculation with all the electrons."}, "notes": ["A Bader charge is not an oxidation state: in a salt it's usually smaller, and in an alloy it also counts how the atoms share the space.", "Our own script averages the atoms' charges, and gives any maximum of the density on a bond between two like atoms of a non-metal or metalloid to those atoms.", "The values leave out spin–orbit coupling."], "caution": "The crystal's structure or ground state is in some doubt; see the notes after the results.", "structure": {"cell": {"a": 6.063}, "sites": [["Ir", "4a", 0.2702, 0.2702, 0.2702], ["P", "4a", 0.8686, 0.8686, 0.8686], ["Te", "4a", 0.6295, 0.6295, 0.6295]], "relaxed_in": "r²SCAN", "starting_structure": "a calculated one from the Alexandria database"}, "values": {"mean_charges_e": {"Ir": -0.23, "P": -0.1, "Te": 0.33}, "mean_basin_volumes_Å3": {"Ir": 18.4, "P": 15.9, "Te": 21.4}}, "ground_state": {"method": "r²SCAN", "program": "our DFT code", "energy_above_hull_meV_per_atom": 7, "magnetic_order": "none"}, "notes_on_the_results": {"notes": ["The remaining notes are on the crystal's structure and ground state.", "Learned potentials relaxed some other structures of this formula and put them higher, and DFT didn't calculate them, so one may still be lower.", "Without spin–orbit coupling, a narrow gap in r²SCAN of a compound of Sb, Te, Hg or Tl can be too wide as well as too narrow."]}, "run_times": {"this_property": ["Our DFT code, r²SCAN single point with Bader charges (12 atoms, 250 k-points): 26 s on 4 vCPUs (AMD EPYC)."]}}